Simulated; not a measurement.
{"formula": "Bi4Te3Se3", "space_group": "Cm", "property": "piezoelectric response", "method": {"name": "r²SCAN+rVV10, from the Berry phases and stresses of strained cells, the Born charges and the vibrations at Γ, at 0 K, with the response to a field in r²SCAN", "program": "dft", "known_error": "In our tests of r²SCAN on three crystals like wurtzite, d₃₃ was 2 to 20% from the measured one, and a soft crystal's coefficients, or those whose electrons' and atoms' parts largely cancel, can be much further off."}, "notes": ["The coefficients are the independent ones of one domain, in Voigt's notation, with x along a and y in the plane of a and b. e is for a held strain, and d for a free crystal. Both change sign in the inverted crystal.", "The remaining notes are on the crystal's structure and ground state.", "The ground state's two gaps alone don't show whether spin–orbit coupling has inverted the bands.", "Without spin–orbit coupling, the gap in r²SCAN+rVV10 of a compound of Pb, Bi or Po can be far wider than the real one, as it is in PbTe and Bi₂Te₃.", "With spin–orbit coupling a gap in r²SCAN+rVV10 is usually too narrow, unless the bands are inverted, so it needn't be nearer the real one than the gap without."], "caution": "Some of these results are doubtful; see the notes after them.", "structure": {"cell": {"a": 20.549, "b": 4.264, "c": 7.378, "beta": 96.98}, "sites": [["Bi", "2a", 0, 0, 0], ["Bi", "2a", 0.1828, 0, 0.3901], ["Bi", "2a", 0.4979, 0, 0.4997], ["Bi", "2a", 0.6821, 0, 0.8997], ["Te", "2a", 0.4124, 0, 0.8071], ["Te", "2a", 0.7687, 0, 0.5904], ["Te", "2a", 0.9117, 0, 0.3011], ["Se", "2a", 0.092, 0, 0.6976], ["Se", "2a", 0.2568, 0, 0.0873], ["Se", "2a", 0.5904, 0, 0.1982]], "relaxed_in": "r²SCAN+rVV10", "starting_structure": "a calculated one from the Alexandria database"}, "values": {"largest_longitudinal_e_C_per_m2": 0.2, "largest_longitudinal_d_pC_per_N": 7.0, "largest_shear_d_pC_per_N": 12.1, "size_of_hydrostatic_d_pC_per_N": 5.7, "largest_longitudinal_g_mV_m_per_N": 43.1, "largest_thickness_coupling_k2_percent": 0.8, "largest_shear_thickness_coupling_k2_percent": 0.3, "largest_clamped_film_e31f_C_per_m2": 0.22, "largest_harvesting_figure_GPa": 0.07, "e_C_per_m2": {"e11": 0.2, "e12": 0.08, "e13": 0.05, "e15": 0.01, "e24": -0.1, "e26": 0.12, "e31": 0.03, "e32": -0.13, "e33": 0.11, "e35": 0.07}, "d_pC_per_N": {"d11": 6.7, "d12": -0.1, "d13": -1.0, "d15": 0.6, "d24": -5.8, "d26": 10.5, "d31": 1.1, "d32": -3.7, "d33": 3.6, "d35": 7.5}, "elastic_constants_GPa": {"C11": 32.5, "C12": 15.8, "C13": 19.9, "C22": 77.8, "C23": 22.6, "C33": 72.0, "C44": 30.4, "C55": 19.0, "C66": 15.2, "C15": -2.4, "C25": 8.4, "C35": -11.1, "C46": 7.5}}, "ground_state": {"method": "r²SCAN+rVV10", "program": "dft", "energy_above_hull_meV_per_atom": 1, "magnetic_order": "none"}, "notes_on_the_results": {"notes": ["The longitudinal e is largest in size along (x, y, z) = (−0.68, −0.68, 0.29), at −0.20 C/m². Of that, −0.02 comes from the electrons with the atoms held, and −0.18 from the atoms' shifts, to which the vibration at 73 cm⁻¹ (62% Se and 30% Bi, by kinetic energy) gives −0.09.", "A plate's most nearly longitudinal thickness vibration has a coupling k² of up to 0.8%, with the plate's normal along (x, y, z) = (0.99, 0.00, 0.12). Along it, the static permittivity with the cell held is 17.9, and the stiffness against stretching is 32 GPa. A shear thickness vibration's k² is up to 0.3%, with the normal along (x, y, z) = (0.85, 0.42, 0.33). Its motion is along (x, y, z) = (0.83, −0.52, −0.21), with an e of 0.12 C/m² in size and a stiffness at zero field of 16.1 GPa. The static permittivity along that normal is 32.7.", "In a film that its substrate holds in the plane, the transverse coefficient e₃₁,f, which is the charge on its faces for a stretch in the plane, is up to 0.22 C/m² in size, with the film's normal along (x, y, z) = (−0.06, 0.00, 1.00). With that normal, e₃₁,f is −0.22 C/m² for a stretch along (x, y, z) = (0.00, 1.00, 0.00), against −0.01 for one across that. Of the −0.22, −0.09 comes from the electrons with the atoms held, and −0.13 from the atoms' shifts, to which the vibration at 74 cm⁻¹ (41% Bi, 31% Se and 28% Te, by kinetic energy) gives −0.15. The harvesting figure e₃₁,f²/ε is up to 0.07 GPa, with the normal along (x, y, z) = (0.53, 0.00, 0.85), where e₃₁,f is 0.19 C/m² in size and the film's relative permittivity is 55.7.", "In size, the largest longitudinal d is 7.0 pC/N, along (x, y, z) = (0.95, 0.00, 0.30). The largest voltage coefficient g of a plate with electrodes on its faces, which is d over the free crystal's permittivity, both along its normal, is 43.1 mV m/N, along (x, y, z) = (0.99, 0.00, 0.14). The largest shear coefficient of any cut is 12.1 pC/N in size, with the field along b, and the shear in a plane that contains the field. The hydrostatic coefficient, which is the polarisation that an equal pressure on all sides gives, is 5.7 pC/N in size.", "A run warned that its k-mesh is coarse for the Berry phase, since the states at two neighbouring points overlap by only 0.72. So e and the figures that follow from it may be off, by an amount that we haven't tested.", "Spin–orbit coupling more than halves the gap in r²SCAN+rVV10, so these values, which leave it out, may be far off."]}, "run_times": {"this_property": ["r²SCAN+rVV10 finite-difference Γ-point phonons with their ground state (10 atoms, 135 k-points): 4.3 min on 16 vCPUs (AMD EPYC).", "r²SCAN DFPT permittivity and Born charges with their ground state (10 atoms, 135 k-points, further k-points of its own for the field's response): 2.7 min on 16 vCPUs (AMD EPYC).", "r²SCAN+rVV10 single point with Berry-phase polarisation, 9 runs (10 atoms, 726 k-points): 42 to 99 s each on 16 vCPUs, summing to 11 min.", "Together these used 4.7 vCPU-hours."]}}